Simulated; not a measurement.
{"material": "Pt on O-terminated diamond(001)", "family": "contacts to diamond", "design": {"semiconductor": "diamond", "face": "(001)", "contact": "Pt", "termination": "O"}, "name": "Pt on O-terminated diamond(001)", "semiconductor": "diamond", "semiconductor_face": "(001)", "contact": "Pt", "contact_structure": "fcc", "contact_space_group": "Fm-3m", "spin": "none, so any magnetic order is left out", "terminating_element": "O", "segregated_element": null, "method": "Periodic cells of alternating semiconductor and contact, each with two interfaces and its own orientation of the contact, which takes the strain. The learned potential PET-MAD chose each cell's endings and arrangement. Our DFT code then relaxed all but the semiconductor's middle in r²SCAN (PAW, 480 eV). A barrier joins r²SCAN's Fermi level to the bulk's HSE06 band edges through the electrostatic potential in that middle, with spin–orbit coupling in the valence edge. It and the interface energy are means of the cell's two interfaces. The interface energy is against the bulk semiconductor and the strained contact, whose strain energy is the learned potential's, at the chemical potentials given, which are in the middle of any range that is left free, and against the pure element for any added atoms. That with no reservoir has each cell at the potentials that favour it least, of those that the two crystals allow. A relaxation has settled once its forces are under 0.12 eV/Å and the next step promises under 0.03 eV, or once they are under 0.35 eV/Å and two steps have gained under 0.03 eV.", "check_against_measurements": {"summary": "This method failed its comparison with measurements on such contacts. Against published hole barriers of 38 contacts on bare or terminated diamond, it was 0.62 eV off (root mean square), and 0.31 eV too high on average. The difference between two contacts or terminations was 0.66 eV off, which ties with the 0.67 eV of predicting none. Compounds and interface energies are unchecked. That comparison came before terminated faces were made to keep their order, and a rerun of most of those cases was no better. The calculated gap is 5.30 eV, against a measured 5.47 (as quoted by Baumann and Nemanich, Journal of Applied Physics 83, 2072, 1998). So these values are this method's, and aren't known to be a real contact's.", "properties": {}}, "notes": ["every interface is clean and at 0 K; the search lets the outer 3 to 4 Å of each crystal mix, which for a reactive metal can take up most or all of the contact, as that may be only 11 Å thick", "the search is short and can miss the lowest arrangement, and the barriers have no image lowering or band bending", "the k-mesh is shifted to leave out the zone's centre, so states at a band's very edge aren't sampled; a negative barrier means that the Fermi level lies in the band, and its size is rough", "VASP supplied the band edges' small steps from the k-mesh to the true extrema, and the spin–orbit shift", "each face has one terminating atom for each of its outer atoms, and the search favoured arrangements that keep that layer on it under the contact"], "electron_barrier_eV": 2.02, "hole_barrier_eV": 3.28, "hse06_band_gap_eV": 5.3, "interface_energy_J_per_m2": 0.66, "interface_energy_with_no_reservoir_J_per_m2": 0.66, "values_are": "means over the cells", "cells_without_a_result": 0, "barrier_standard_error_eV": 0.4, "barrier_standard_error_is": "from these cells' scatter", "chemical_potentials_against_the_elements_eV": {"C": 0.0, "Pt": 0.0}, "cells": [{"contact_face": "(111)", "contact_strains_percent": [4.3, 3.3], "area_angstrom2": 50.7, "formula": "C152O16Pt49", "electron_barrier_eV": 2.42, "hole_barrier_eV": 2.88, "interface_energy_J_per_m2": 0.48, "rough_electron_barriers_at_the_semiconductors_upper_and_lower_faces_from_the_field_in_its_middle_eV": [2.64, 2.19], "k_mesh": [6, 4, 1], "largest_force_eV_per_angstrom": 0.071, "relaxation_settled": true, "thickest_mixed_layer_angstrom": 0.0, "contact_atoms": 49, "contact_atoms_over_3.6_angstrom_from_the_semiconductors": 49, "structure_from_the_learned_potential": {"lattice_angstrom": [[-5.035, 0.0, 0.0], [-2.518, -10.071, 0.0], [-2.591, -4.155, 36.582]], "species": ["Pt", "Pt", "Pt", "Pt", "Pt", "Pt", "Pt", "Pt", "Pt", "Pt", "Pt", "Pt", "Pt", "Pt", "O", "O", "O", "O", "O", "O", "O", "O", "C", "C", "C", "C", "C", "C", "C", "C", "C", "C", "C", "C", "C", "C", "C", "C", "C", "C", "C", "C", "C", "C", "C", "C", "C", "C", "C", "C", "C", "C", "C", "C", "C", "C", "C", "C", "C", "C", "C", "C", "C", "C", "C", "C", "C", "C", "C", "C", "C", "C", "C", "C", "C", "C", "C", "C", "C", "C", "C", "C", "C", "C", "C", "C", "C", "C", "C", "C", "C", "C", "C", "C", "C", "C", "C", "C", "C", "C", "C", "C", "C", "C", "C", "C", "C", "C", "C", "C", "C", "C", "C", "C", "C", "C", "C", "C", "C", "C", "C", "C", "C", "C", "C", "C", "C", "C", "C", "C", "C", "C", "C", "C", "C", "C", "C", "C", "C", "C", "C", "C", "C", "C", "C", "C", "C", "C", "C", "C", "C", "C", "C", "C", "C", "C", "C", "C", "C", "C", "C", "C", "C", "C", "C", "C", "C", "C", "C", "C", "C", "C", "C", "C", "O", "O", "O", "O", "O", "O", "O", "O", "Pt", "Pt", "Pt", "Pt", "Pt", "Pt", "Pt", "Pt", "Pt", "Pt", "Pt", "Pt", "Pt", "Pt", "Pt", "Pt", "Pt", "Pt", "Pt", "Pt", "Pt", "Pt", "Pt", "Pt", "Pt", "Pt", "Pt", "Pt", "Pt", "Pt", "Pt", "Pt", "Pt", "Pt", "Pt"], "cartesian_positions_angstrom": [[-2.072, -2.395, -13.918], [-2.063, -5.264, -13.921], [-4.582, -9.594, -13.918], [-2.059, -8.139, -13.92], [-4.576, -6.716, -13.919], [-4.588, -0.948, -13.914], [-4.588, -3.832, -13.914], [-3.739, -2.392, -11.74], [-3.734, -5.274, -11.742], [-6.251, -9.581, -11.738], [-3.728, -8.153, -11.738], [-6.244, -6.699, -11.734], [-1.216, -0.96, -11.727], [-1.216, -3.829, -11.725], [-3.784, -3.772, -8.798], [-1.263, -3.776, -8.799], [-1.255, -1.256, -8.798], [-3.77, -1.259, -8.787], [-3.778, -8.806, -8.793], [-6.28, -6.294, -8.799], [-3.779, -6.286, -8.803], [-6.285, -8.815, -8.796], [-1.254, -2.519, -7.982], [-3.778, -2.52, -7.974], [-3.778, -5.034, -7.979], [-6.291, -7.554, -7.976], [-3.767, -10.072, -7.978], [-1.257, -5.034, -7.981], [-6.292, -10.072, -7.972], [-3.774, -7.547, -7.98], [-5.036, -2.513, -7.112], [-2.515, -2.518, -7.118], [-5.028, -10.071, -7.116], [-5.036, -5.028, -7.114], [-7.546, -10.071, -7.11], [-2.51, -7.546, -7.118], [-2.516, -5.037, -7.116], [-5.029, -7.556, -7.113], [-5.034, -3.773, -6.223], [-5.033, -1.257, -6.223], [-2.512, -3.776, -6.229], [-2.521, -1.257, -6.231], [-5.036, -8.812, -6.223], [-5.031, -6.296, -6.224], [-2.52, -8.808, -6.225], [-2.515, -6.293, -6.227], [-3.774, -3.774, -5.339], [-3.773, -1.255, -5.339], [-3.768, -6.293, -5.338], [-1.256, -1.253, -5.339], [-3.781, -8.81, -5.339], [-1.26, -3.771, -5.343], [-6.293, -6.29, -5.339], [-6.293, -8.807, -5.337], [-3.779, -5.035, -4.452], [-3.771, -2.515, -4.453], [-3.779, -7.549, -4.452], [-1.256, -5.031, -4.448], [-1.265, -2.512, -4.446], [-3.772, -10.062, -4.447], [-6.292, -7.548, -4.446], [-6.296, -10.072, -4.45], [-5.036, -10.071, -3.561], [-5.036, -7.553, -3.561], [-5.036, -5.036, -3.561], [-2.518, -10.071, -3.561], [-2.518, -7.553, -3.561], [-2.518, -5.036, -3.561], [-2.518, -2.518, -3.561], [-5.036, -2.518, -3.561], [-5.036, -8.812, -2.67], [-5.036, -6.294, -2.67], [-5.036, -3.777, -2.67], [-2.518, -8.812, -2.67], [-2.518, -6.294, -2.67], [-2.518, -3.777, -2.67], [-2.518, -1.259, -2.67], [-5.036, -1.259, -2.67], [-1.259, -1.259, -1.78], [-3.777, -8.812, -1.78], [-3.777, -6.294, -1.78], [-3.777, -1.259, -1.78], [-6.294, -8.812, -1.78], [-6.294, -6.294, -1.78], [-1.259, -3.777, -1.78], [-3.777, -3.777, -1.78], [-3.777, -10.071, -0.89], [-3.777, -7.553, -0.89], [-3.777, -5.036, -0.89], [-3.777, 0.0, -0.89], [-6.294, -7.553, -0.89], [-6.294, -5.036, -0.89], [-1.259, -2.518, -0.89], [-3.777, -2.518, -0.89], [-5.036, -2.518, 0.0], [-2.518, -10.071, 0.0], [-2.518, -7.553, 0.0], [-2.518, -2.518, 0.0], [-5.036, -10.071, 0.0], [-5.036, -7.553, 0.0], [-5.036, -5.036, 0.0], [-2.518, -5.036, 0.0], [-5.036, -1.259, 0.89], [-2.518, -8.812, 0.89], [-2.518, -6.294, 0.89], [-2.518, -1.259, 0.89], [-5.036, -8.812, 0.89], [-5.036, -6.294, 0.89], [-5.036, -3.777, 0.89], [-2.518, -3.777, 0.89], [-3.777, -3.777, 1.78], [-3.777, -1.259, 1.78], [-6.294, -8.812, 1.78], [-1.259, -3.777, 1.78], [-1.259, -1.259, 1.78], [-3.777, -8.812, 1.78], [-3.777, -6.294, 1.78], [-6.294, -6.294, 1.78], [-3.777, -2.518, 2.67], [-6.294, -10.071, 2.67], [-6.294, -7.553, 2.67], [-1.259, -2.518, 2.67], [-3.777, -10.071, 2.67], [-3.777, -7.553, 2.67], [-3.777, -5.036, 2.67], [-1.259, -5.036, 2.67], [-2.518, -5.036, 3.561], [-2.518, -2.518, 3.561], [-5.036, -10.071, 3.561], [-5.036, -5.036, 3.561], [-5.036, -2.518, 3.561], [-2.518, -10.071, 3.561], [-2.518, -7.553, 3.561], [-5.036, -7.553, 3.561], [-5.033, -6.295, 4.444], [-2.52, -6.294, 4.444], [-2.516, -3.774, 4.447], [-5.034, -8.816, 4.448], [-5.04, -3.774, 4.446], [-2.515, -8.814, 4.448], [-5.034, -1.259, 4.454], [-2.52, -1.258, 4.455], [-3.777, -6.297, 5.334], [-6.294, -6.288, 5.326], [-1.26, -3.767, 5.334], [-3.778, -3.777, 5.334], [-6.291, -8.813, 5.334], [-3.775, -8.811, 5.334], [-3.776, -1.259, 5.347], [-1.26, -1.26, 5.345], [-3.778, -7.552, 6.219], [-1.261, -5.033, 6.213], [-3.777, -5.041, 6.218], [-6.297, -7.546, 6.213], [-6.297, -10.066, 6.235], [-3.78, -2.521, 6.23], [-1.264, 0.004, 6.232], [-1.26, -2.518, 6.239], [-5.038, -7.554, 7.114], [-2.518, -5.029, 7.112], [-2.518, -7.553, 7.113], [-5.036, -5.029, 7.111], [-2.523, -10.059, 7.127], [-5.038, -10.064, 7.13], [-2.523, -2.518, 7.126], [-5.034, -2.519, 7.125], [-5.047, -6.289, 7.961], [-2.527, -6.291, 7.962], [-2.52, -3.792, 7.979], [-5.041, -8.792, 7.985], [-2.522, -8.789, 7.981], [-5.038, -1.253, 7.986], [-2.525, -1.255, 7.987], [-5.032, -3.791, 7.98], [-1.259, -3.833, 8.802], [-3.78, -8.74, 8.801], [-6.302, -8.748, 8.806], [-3.779, -1.254, 8.814], [-3.774, -3.844, 8.804], [-1.263, -1.266, 8.808], [-5.064, -6.287, 9.16], [-2.565, -6.295, 9.161], [-1.32, -0.794, 11.79], [-3.837, -2.208, 11.797], [-6.357, -9.424, 11.798], [-1.324, -3.642, 11.797], [-3.852, -8.008, 11.812], [-3.856, -5.072, 11.825], [-6.39, -6.544, 11.83], [-2.991, -0.784, 13.99], [-3.024, -6.547, 13.99], [-2.997, -9.43, 13.989], [-2.999, -3.657, 13.99], [-5.511, -2.226, 13.991], [-5.534, -5.098, 13.994], [-5.527, -7.983, 13.994], [-2.153, -2.23, 16.143], [-4.669, -0.791, 16.143], [-4.674, -9.42, 16.145], [-2.167, -5.109, 16.146], [-4.676, -3.669, 16.146], [-2.164, -7.984, 16.146], [-4.685, -6.544, 16.146], [-1.314, -3.668, 18.328], [-3.824, -2.23, 18.326], [-1.306, -0.791, 18.326], [-6.36, -6.546, 18.331], [-3.838, -5.108, 18.329], [-6.347, -9.424, 18.328], [-3.837, -7.985, 18.328], [-5.513, -5.11, 20.511], [-2.985, -3.668, 20.511], [-5.497, -2.234, 20.509], [-5.511, -7.985, 20.51], [-2.995, -6.546, 20.515], [-2.979, -0.79, 20.507], [-2.983, -9.425, 20.512]]}, "structure_relaxed_in_r2scan": {"lattice_angstrom": [[-5.035, 0.0, 0.0], [-2.518, -10.071, 0.0], [-2.553, -4.149, 36.895]], "species": ["Pt", "Pt", "Pt", "Pt", "Pt", "Pt", "Pt", "Pt", "Pt", "Pt", "Pt", "Pt", "Pt", "Pt", "O", "O", "O", "O", "O", "O", "O", "O", "C", "C", "C", "C", "C", "C", "C", "C", "C", "C", "C", "C", "C", "C", "C", "C", "C", "C", "C", "C", "C", "C", "C", "C", "C", "C", "C", "C", "C", "C", "C", "C", "C", "C", "C", "C", "C", "C", "C", "C", "C", "C", "C", "C", "C", "C", "C", "C", "C", "C", "C", "C", "C", "C", "C", "C", "C", "C", "C", "C", "C", "C", "C", "C", "C", "C", "C", "C", "C", "C", "C", "C", "C", "C", "C", "C", "C", "C", "C", "C", "C", "C", "C", "C", "C", "C", "C", "C", "C", "C", "C", "C", "C", "C", "C", "C", "C", "C", "C", "C", "C", "C", "C", "C", "C", "C", "C", "C", "C", "C", "C", "C", "C", "C", "C", "C", "C", "C", "C", "C", "C", "C", "C", "C", "C", "C", "C", "C", "C", "C", "C", "C", "C", "C", "C", "C", "C", "C", "C", "C", "C", "C", "C", "C", "C", "C", "C", "C", "C", "C", "C", "C", "O", "O", "O", "O", "O", "O", "O", "O", "Pt", "Pt", "Pt", "Pt", "Pt", "Pt", "Pt", "Pt", "Pt", "Pt", "Pt", "Pt", "Pt", "Pt", "Pt", "Pt", "Pt", "Pt", "Pt", "Pt", "Pt", "Pt", "Pt", "Pt", "Pt", "Pt", "Pt", "Pt", "Pt", "Pt", "Pt", "Pt", "Pt", "Pt", "Pt"], "cartesian_positions_angstrom": [[-2.08, -2.398, -14.245], [-2.059, -5.272, -14.254], [-4.581, -9.594, -14.253], [-2.052, -8.147, -14.258], [-4.57, -6.717, -14.259], [-4.595, -0.955, -14.245], [-4.593, -3.836, -14.246], [-3.727, -2.4, -12.063], [-3.712, -5.282, -12.067], [-6.231, -9.586, -12.064], [-3.706, -8.153, -12.066], [-6.224, -6.715, -12.061], [-1.208, -0.958, -12.056], [-1.205, -3.841, -12.054], [-3.777, -3.776, -8.803], [-1.258, -3.777, -8.804], [-1.259, -1.258, -8.803], [-3.776, -1.261, -8.802], [-3.776, -8.81, -8.802], [-6.295, -6.295, -8.804], [-3.776, -6.292, -8.802], [-6.294, -8.813, -8.801], [-1.259, -2.517, -7.994], [-3.776, -2.519, -7.993], [-3.777, -5.034, -7.993], [-6.294, -7.552, -7.994], [-3.777, -10.07, -7.994], [-1.259, -5.035, -7.994], [-6.294, -10.072, -7.994], [-3.776, -7.552, -7.993], [-5.035, -2.518, -7.124], [-2.518, -2.518, -7.122], [-5.036, -10.071, -7.123], [-5.036, -5.036, -7.123], [-7.553, -10.071, -7.124], [-2.517, -7.552, -7.123], [-2.518, -5.034, -7.123], [-5.035, -7.553, -7.123], [-5.036, -3.777, -6.231], [-5.036, -1.259, -6.232], [-2.518, -3.776, -6.23], [-2.517, -1.259, -6.23], [-5.035, -8.812, -6.231], [-5.036, -6.295, -6.231], [-2.518, -8.812, -6.232], [-2.517, -6.293, -6.23], [-3.777, -3.776, -5.341], [-3.777, -1.26, -5.341], [-3.777, -6.293, -5.341], [-1.258, -1.26, -5.34], [-3.776, -8.812, -5.34], [-1.258, -3.777, -5.34], [-6.294, -6.294, -5.34], [-6.295, -8.813, -5.341], [-3.776, -5.035, -4.45], [-3.777, -2.518, -4.45], [-3.777, -7.552, -4.451], [-1.259, -5.036, -4.45], [-1.259, -2.518, -4.45], [-3.777, -10.071, -4.451], [-6.294, -7.554, -4.451], [-6.294, -10.072, -4.451], [-5.036, -10.071, -3.561], [-5.036, -7.553, -3.561], [-5.036, -5.036, -3.561], [-2.518, -10.071, -3.561], [-2.518, -7.553, -3.561], [-2.518, -5.036, -3.561], [-2.518, -2.518, -3.561], [-5.036, -2.518, -3.561], [-5.036, -8.812, -2.67], [-5.036, -6.294, -2.67], [-5.036, -3.777, -2.67], [-2.518, -8.812, -2.67], [-2.518, -6.294, -2.67], [-2.518, -3.777, -2.67], [-2.518, -1.259, -2.67], [-5.036, -1.259, -2.67], [-1.259, -1.259, -1.78], [-3.777, -8.812, -1.78], [-3.777, -6.294, -1.78], [-3.777, -1.259, -1.78], [-6.294, -8.812, -1.78], [-6.294, -6.294, -1.78], [-1.259, -3.777, -1.78], [-3.777, -3.777, -1.78], [-3.777, -10.071, -0.89], [-3.777, -7.553, -0.89], [-3.777, -5.036, -0.89], [-3.777, 0.0, -0.89], [-6.294, -7.553, -0.89], [-6.294, -5.036, -0.89], [-1.259, -2.518, -0.89], [-3.777, -2.518, -0.89], [-5.036, -2.518, 0.0], [-2.518, -10.071, 0.0], [-2.518, -7.553, 0.0], [-2.518, -2.518, 0.0], [-5.036, -10.071, 0.0], [-5.036, -7.553, 0.0], [-5.036, -5.036, 0.0], [-2.518, -5.036, 0.0], [-5.036, -1.259, 0.89], [-2.518, -8.812, 0.89], [-2.518, -6.294, 0.89], [-2.518, -1.259, 0.89], [-5.036, -8.812, 0.89], [-5.036, -6.294, 0.89], [-5.036, -3.777, 0.89], [-2.518, -3.777, 0.89], [-3.777, -3.777, 1.78], [-3.777, -1.259, 1.78], [-6.294, -8.812, 1.78], [-1.259, -3.777, 1.78], [-1.259, -1.259, 1.78], [-3.777, -8.812, 1.78], [-3.777, -6.294, 1.78], [-6.294, -6.294, 1.78], [-3.777, -2.518, 2.67], [-6.294, -10.071, 2.67], [-6.294, -7.553, 2.67], [-1.259, -2.518, 2.67], [-3.777, -10.071, 2.67], [-3.777, -7.553, 2.67], [-3.777, -5.036, 2.67], [-1.259, -5.036, 2.67], [-2.518, -5.036, 3.561], [-2.518, -2.518, 3.561], [-5.036, -10.071, 3.561], [-5.036, -5.036, 3.561], [-5.036, -2.518, 3.561], [-2.518, -10.071, 3.561], [-2.518, -7.553, 3.561], [-5.036, -7.553, 3.561], [-5.036, -6.294, 4.45], [-2.518, -6.294, 4.45], [-2.518, -3.775, 4.449], [-5.036, -8.814, 4.449], [-5.036, -3.775, 4.449], [-2.518, -8.814, 4.449], [-5.036, -1.259, 4.454], [-2.517, -1.259, 4.454], [-3.777, -6.294, 5.341], [-6.295, -6.294, 5.34], [-1.259, -3.775, 5.338], [-3.777, -3.776, 5.339], [-6.294, -8.812, 5.338], [-3.777, -8.812, 5.339], [-3.777, -1.26, 5.346], [-1.259, -1.26, 5.347], [-3.777, -7.553, 6.227], [-1.26, -5.034, 6.225], [-3.778, -5.035, 6.228], [-6.295, -7.554, 6.226], [-6.295, -10.068, 6.235], [-3.777, -2.521, 6.237], [-1.259, 0.002, 6.236], [-1.259, -2.52, 6.237], [-5.037, -7.553, 7.122], [-2.517, -5.036, 7.122], [-2.517, -7.553, 7.122], [-5.038, -5.036, 7.122], [-2.518, -10.066, 7.132], [-5.036, -10.066, 7.132], [-2.518, -2.521, 7.134], [-5.036, -2.522, 7.134], [-5.041, -6.294, 7.998], [-2.516, -6.295, 7.999], [-2.521, -3.795, 7.991], [-5.035, -8.794, 7.992], [-2.518, -8.794, 7.993], [-5.034, -1.258, 7.996], [-2.518, -1.258, 7.996], [-5.035, -3.795, 7.992], [-1.263, -3.829, 8.805], [-3.777, -8.758, 8.804], [-6.295, -8.752, 8.805], [-3.777, -1.262, 8.809], [-3.78, -3.83, 8.802], [-1.259, -1.26, 8.81], [-5.034, -6.296, 9.205], [-2.536, -6.295, 9.205], [-1.322, -0.788, 11.839], [-3.845, -2.205, 11.844], [-6.357, -9.425, 11.84], [-1.332, -3.64, 11.837], [-3.846, -7.997, 11.847], [-3.857, -5.082, 11.847], [-6.375, -6.535, 11.823], [-2.963, -0.782, 14.034], [-2.998, -6.541, 14.022], [-2.974, -9.419, 14.031], [-2.984, -3.668, 14.028], [-5.488, -2.232, 14.035], [-5.518, -5.106, 14.026], [-5.511, -7.967, 14.024], [-2.12, -2.233, 16.166], [-4.634, -0.787, 16.165], [-4.64, -9.409, 16.17], [-2.133, -5.111, 16.176], [-4.643, -3.677, 16.176], [-2.131, -7.975, 16.174], [-4.651, -6.542, 16.18], [-1.285, -3.663, 18.332], [-3.79, -2.225, 18.327], [-1.271, -0.79, 18.326], [-6.333, -6.545, 18.342], [-3.809, -5.105, 18.343], [-6.316, -9.425, 18.329], [-3.807, -7.986, 18.34], [-5.495, -5.107, 20.499], [-2.958, -3.666, 20.496], [-5.461, -2.231, 20.49], [-5.49, -7.984, 20.498], [-2.98, -6.544, 20.504], [-2.942, -0.788, 20.489], [-2.952, -9.422, 20.495]]}}, {"contact_face": "(100)", "contact_strains_percent": [1.0, 1.0], "area_angstrom2": 31.7, "formula": "C90O10Pt24", "electron_barrier_eV": 1.62, "hole_barrier_eV": 3.68, "interface_energy_J_per_m2": 0.84, "k_mesh": [6, 6, 1], "largest_force_eV_per_angstrom": 0.343, "relaxation_settled": true, "thickest_mixed_layer_angstrom": 0.0, "contact_atoms": 24, "contact_atoms_over_3.6_angstrom_from_the_semiconductors": 24, "structure_from_the_learned_potential": {"lattice_angstrom": [[2.518, 5.035, 0.0], [-5.035, 2.518, 0.0], [1.282, -2.547, 32.642]], "species": ["Pt", "Pt", "Pt", "Pt", "Pt", "Pt", "O", "O", "O", "O", "O", "C", "C", "C", "C", "C", "C", "C", "C", "C", "C", "C", "C", "C", "C", "C", "C", "C", "C", "C", "C", "C", "C", "C", "C", "C", "C", "C", "C", "C", "C", "C", "C", "C", "C", "C", "C", "C", "C", "C", "C", "C", "C", "C", "C", "C", "C", "C", "C", "C", "C", "C", "C", "C", "C", "C", "C", "C", "C", "C", "C", "C", "C", "C", "C", "C", "C", "C", "C", "C", "C", "C", "C", "C", "C", "C", "C", "C", "C", "C", "C", "C", "C", "C", "C", "C", "C", "C", "C", "C", "C", "O", "O", "O", "O", "O", "Pt", "Pt", "Pt", "Pt", "Pt", "Pt", "Pt", "Pt", "Pt", "Pt", "Pt", "Pt", "Pt", "Pt", "Pt", "Pt", "Pt", "Pt"], "cartesian_positions_angstrom": [[-1.289, 5.699, -12.865], [1.292, 4.373, -12.87], [0.04, 1.854, -12.862], [-2.551, 3.183, -12.86], [-1.932, 1.273, -11.133], [-0.579, 3.77, -11.13], [-1.251, 1.251, -8.808], [-3.778, 3.769, -8.796], [1.266, 3.766, -8.805], [-1.267, 3.776, -8.805], [-1.264, 6.295, -8.801], [-1.255, 2.511, -7.981], [-3.777, 2.52, -7.977], [-3.77, 5.018, -7.981], [1.26, 5.0, -7.986], [-1.258, 5.058, -7.983], [-2.516, 2.516, -7.113], [0.007, 2.513, -7.114], [2.516, 5.029, -7.117], [-2.517, 5.03, -7.117], [0.004, 5.035, -7.12], [-2.516, 6.29, -6.23], [-0.005, 1.252, -6.226], [0.002, 3.773, -6.234], [-0.0, 6.291, -6.227], [-2.515, 3.773, -6.223], [-1.258, 6.29, -5.334], [-3.775, 3.774, -5.339], [1.259, 3.775, -5.339], [-1.263, 1.255, -5.335], [-1.255, 3.772, -5.336], [-3.776, 5.033, -4.45], [-1.256, 5.031, -4.447], [-3.778, 2.515, -4.449], [1.256, 5.031, -4.448], [-1.258, 2.514, -4.45], [0.0, 5.036, -3.561], [-2.518, 2.518, -3.561], [-2.518, 5.036, -3.561], [0.0, 0.0, -3.561], [0.0, 2.518, -3.561], [0.0, 6.294, -2.67], [-2.518, 3.777, -2.67], [-2.518, 6.294, -2.67], [0.0, 1.259, -2.67], [0.0, 3.777, -2.67], [1.259, 3.777, -1.78], [-1.259, 1.259, -1.78], [-1.259, 3.777, -1.78], [-1.259, 6.294, -1.78], [-3.777, 3.777, -1.78], [1.259, 5.036, -0.89], [-1.259, 2.518, -0.89], [-1.259, 5.036, -0.89], [-3.777, 2.518, -0.89], [1.259, 2.518, -0.89], [-2.518, 5.036, 0.0], [0.0, 0.0, 0.0], [0.0, 2.518, 0.0], [0.0, 5.036, 0.0], [-2.518, 2.518, 0.0], [-2.518, 6.294, 0.89], [0.0, 1.259, 0.89], [0.0, 3.777, 0.89], [-2.518, 1.259, 0.89], [-2.518, 3.777, 0.89], [-1.259, 3.777, 1.78], [-1.259, 6.294, 1.78], [-3.777, 3.777, 1.78], [1.259, 3.777, 1.78], [-1.259, 1.259, 1.78], [-1.259, 5.036, 2.67], [-3.777, 2.518, 2.67], [1.259, 2.518, 2.67], [1.259, 5.036, 2.67], [-1.259, 2.518, 2.67], [0.0, 2.518, 3.561], [0.0, 5.036, 3.561], [-2.518, 2.518, 3.561], [-2.518, 5.036, 3.561], [0.0, 0.0, 3.561], [0.0, 1.256, 4.446], [-0.006, 6.301, 4.45], [-2.517, 3.777, 4.446], [0.005, 3.775, 4.448], [-2.516, 6.292, 4.45], [-1.26, 1.264, 5.333], [1.265, 3.782, 5.342], [-3.779, 3.78, 5.336], [-1.256, 3.775, 5.337], [-1.264, 6.297, 5.341], [1.261, 2.52, 6.224], [-1.256, 2.521, 6.227], [1.26, 5.045, 6.228], [-1.256, 5.036, 6.223], [-3.776, 2.52, 6.229], [0.006, 2.542, 7.087], [-2.513, 5.014, 7.08], [-2.515, 2.519, 7.087], [0.002, 5.055, 7.092], [2.515, 5.029, 7.093], [-0.003, 3.778, 7.903], [-2.499, 1.272, 7.905], [-2.513, 6.283, 7.923], [-2.505, 3.786, 7.912], [-0.022, 1.254, 7.915], [1.861, 3.766, 10.235], [-4.331, 3.742, 10.233], [-1.268, 0.647, 11.963], [-1.197, 6.869, 11.965], [-2.459, 4.352, 11.969], [-0.006, 3.161, 11.97], [-0.604, 5.017, 13.855], [-3.122, 6.272, 13.974], [-1.856, 2.494, 13.857], [-4.376, 3.749, 13.974], [0.004, 3.14, 15.872], [-2.468, 4.36, 15.873], [1.266, 5.662, 15.872], [-1.212, 6.873, 15.872], [-4.377, 3.745, 17.77], [-1.858, 2.486, 17.888], [-3.123, 6.268, 17.77], [-0.605, 5.009, 17.888]]}, "structure_relaxed_in_r2scan": {"lattice_angstrom": [[2.518, 5.035, 0.0], [-5.035, 2.518, 0.0], [1.289, -2.544, 33.107]], "species": ["Pt", "Pt", "Pt", "Pt", "Pt", "Pt", "O", "O", "O", "O", "O", "C", "C", "C", "C", "C", "C", "C", "C", "C", "C", "C", "C", "C", "C", "C", "C", "C", "C", "C", "C", "C", "C", "C", "C", "C", "C", "C", "C", "C", "C", "C", "C", "C", "C", "C", "C", "C", "C", "C", "C", "C", "C", "C", "C", "C", "C", "C", "C", "C", "C", "C", "C", "C", "C", "C", "C", "C", "C", "C", "C", "C", "C", "C", "C", "C", "C", "C", "C", "C", "C", "C", "C", "C", "C", "C", "C", "C", "C", "C", "C", "C", "C", "C", "C", "C", "C", "C", "C", "C", "C", "O", "O", "O", "O", "O", "Pt", "Pt", "Pt", "Pt", "Pt", "Pt", "Pt", "Pt", "Pt", "Pt", "Pt", "Pt", "Pt", "Pt", "Pt", "Pt", "Pt", "Pt"], "cartesian_positions_angstrom": [[-1.346, 5.709, -13.334], [1.339, 4.362, -13.34], [0.082, 1.841, -13.321], [-2.602, 3.193, -13.325], [-1.912, 1.258, -11.679], [-0.609, 3.777, -11.678], [-1.261, 1.259, -8.803], [-3.766, 3.776, -8.795], [1.262, 3.777, -8.805], [-1.261, 3.772, -8.807], [-1.257, 6.292, -8.801], [-1.258, 2.517, -7.99], [-3.774, 2.517, -7.992], [-3.774, 5.036, -7.993], [1.261, 5.029, -7.993], [-1.258, 5.037, -7.996], [-2.516, 2.519, -7.12], [0.001, 2.518, -7.122], [2.52, 5.034, -7.122], [-2.515, 5.035, -7.122], [0.0, 5.037, -7.124], [-2.516, 6.294, -6.231], [0.0, 1.258, -6.232], [0.002, 3.778, -6.232], [0.001, 6.295, -6.231], [-2.517, 3.777, -6.228], [-1.258, 6.294, -5.34], [-3.777, 3.777, -5.339], [1.26, 3.778, -5.342], [-1.258, 1.257, -5.34], [-1.256, 3.775, -5.341], [-3.777, 5.038, -4.451], [-1.259, 5.035, -4.451], [-3.776, 2.518, -4.45], [1.259, 5.034, -4.449], [-1.259, 2.517, -4.45], [0.0, 5.036, -3.561], [-2.518, 2.518, -3.561], [-2.518, 5.036, -3.561], [0.0, 0.0, -3.561], [0.0, 2.518, -3.561], [0.0, 6.294, -2.67], [-2.518, 3.777, -2.67], [-2.518, 6.294, -2.67], [0.0, 1.259, -2.67], [0.0, 3.777, -2.67], [1.259, 3.777, -1.78], [-1.259, 1.259, -1.78], [-1.259, 3.777, -1.78], [-1.259, 6.294, -1.78], [-3.777, 3.777, -1.78], [1.259, 5.036, -0.89], [-1.259, 2.518, -0.89], [-1.259, 5.036, -0.89], [-3.777, 2.518, -0.89], [1.259, 2.518, -0.89], [-2.518, 5.036, 0.0], [0.0, 0.0, 0.0], [0.0, 2.518, 0.0], [0.0, 5.036, 0.0], [-2.518, 2.518, 0.0], [-2.518, 6.294, 0.89], [0.0, 1.259, 0.89], [0.0, 3.777, 0.89], [-2.518, 1.259, 0.89], [-2.518, 3.777, 0.89], [-1.259, 3.777, 1.78], [-1.259, 6.294, 1.78], [-3.777, 3.777, 1.78], [1.259, 3.777, 1.78], [-1.259, 1.259, 1.78], [-1.259, 5.036, 2.67], [-3.777, 2.518, 2.67], [1.259, 2.518, 2.67], [1.259, 5.036, 2.67], [-1.259, 2.518, 2.67], [0.0, 2.518, 3.561], [0.0, 5.036, 3.561], [-2.518, 2.518, 3.561], [-2.518, 5.036, 3.561], [0.0, 0.0, 3.561], [-0.0, 1.259, 4.452], [0.001, 6.294, 4.455], [-2.521, 3.777, 4.452], [0.001, 3.777, 4.452], [-2.518, 6.293, 4.451], [-1.257, 1.26, 5.342], [1.26, 3.778, 5.34], [-3.779, 3.777, 5.342], [-1.259, 3.778, 5.338], [-1.261, 6.295, 5.34], [1.259, 2.519, 6.235], [-1.261, 2.52, 6.231], [1.259, 5.036, 6.234], [-1.258, 5.037, 6.234], [-3.776, 2.518, 6.232], [-0.003, 2.523, 7.102], [-2.516, 5.032, 7.105], [-2.518, 2.519, 7.104], [-0.0, 5.038, 7.107], [2.52, 5.035, 7.102], [-0.001, 3.772, 7.908], [-2.526, 1.262, 7.899], [-2.511, 6.297, 7.928], [-2.52, 3.781, 7.911], [0.004, 1.256, 7.922], [1.887, 3.751, 10.59], [-4.348, 3.748, 10.591], [-1.312, 0.653, 12.237], [-1.152, 6.85, 12.244], [-2.407, 4.335, 12.248], [-0.052, 3.166, 12.252], [-0.604, 5.014, 14.115], [-3.123, 6.271, 14.103], [-1.856, 2.488, 14.115], [-4.373, 3.748, 14.103], [0.032, 3.122, 16.005], [-2.492, 4.378, 16.009], [1.294, 5.64, 16.009], [-1.236, 6.896, 16.005], [-4.373, 3.747, 17.914], [-1.857, 2.487, 17.9], [-3.123, 6.27, 17.914], [-0.603, 5.013, 17.9]]}}], "run_times": ["structure search with the learned potential PET-MAD, 2 runs (124 to 217 atoms): 1,306 to 1,686 s each on 16 vCPUs (AMD EPYC).", "r²SCAN relaxation in our DFT code, 2 runs (124 to 217 atoms): 250 to 1,136 s each on 16 vCPUs (Intel Xeon).", "r²SCAN single point in our DFT code, 2 runs (124 to 217 atoms): 270 to 1,020 s each on 16 vCPUs (AMD EPYC)."]}